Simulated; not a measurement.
{"formula": "BiSc2SbO8", "space_group": "Cmmm", "property": "refractive index and optical absorption", "method": {"name": "r²SCAN by independent particles, moved to HSE06's gap, without excitons, local fields, phonons or spin–orbit coupling", "program": "dft", "known_error": "In our tests on 54 crystals with direct gaps over 1.2 eV, it missed the refractive index measured below the gap by 3% on average, while Abbe numbers were about a quarter too high, and absorption near the edge was often only half the measured."}, "notes": ["If p, d or f levels of Bi and Sb form a band edge, spin–orbit coupling mixes them, which can brighten a weak or forbidden transition, though not one that parity forbids, and can shrink the spread between polarisations.", "The onsets share the error of HSE06's gap. In our tests on 31 oxides and halides of Zn, Cd, Ga, In, Ge, Sn or Sb, HSE06's gap was nearly always narrower than the measured one, by 0.55 eV on average.", "The remaining notes are on the crystal's structure and ground state.", "The gap in r²SCAN is typically 20 to 30% too narrow, by our tests."], "structure": {"cell": {"a": 6.661, "b": 6.923, "c": 6.429}, "sites": [["Bi", "2a", 0, 0, 0], ["Sc", "4l", 0, 0.5, 0.2566], ["Sb", "2d", 0, 0, 0.5], ["O", "4g", 0.3066, 0, 0], ["O", "4h", 0.2947, 0, 0.5], ["O", "8n", 0, 0.191, 0.263]], "relaxed_in": "r²SCAN", "starting_structure": "a calculated one from the Alexandria database"}, "values": {"refractive_index_at_long_wavelengths": 2.09, "electronic_permittivity": 4.35, "refractive_index_at_589_nm": 2.17, "refractive_index_at_589_nm_by_polarisation": {"along a": 2.23, "along b": 2.07, "along c": 2.2}, "birefringence_at_long_wavelengths": 0.148, "birefringence_at_589_nm": 0.166, "abbe_number": null, "onset_of_direct_absorption_at_1_per_μm_eV": 2.82, "onset_above_band_gap_eV": 0.67, "onset_of_direct_absorption_at_10_per_μm_eV": 3.67, "direct_absorption_at_589_nm_per_μm": 0, "efficiency_of_an_ideal_solar_cell_0.5_μm_thick_by_direct_absorption_percent": 5.8}, "ground_state": {"method": "r²SCAN", "program": "dft", "energy_above_hull_meV_per_atom": 21, "magnetic_order": "none"}, "notes_on_the_results": {"notes": ["Every transition is moved up by 1.05 eV, which makes the least direct gap 2.15 eV, as in HSE06. That is also its band gap.", "The transition across r²SCAN's least direct gap, at Γ, is forbidden or nearly so: its Kane energy 2|p|²/m is under 0.01 eV. The first transition at that point whose mean Kane energy is 1 eV or more lies 0.62 eV higher.", "Direct absorption that is under 1 per μm, but can still matter in a thick piece, begins at the least direct gap of 2.15 eV.", "Some polarisation reaches 1 per μm at 2.77 eV, and at 3.12 eV all of them do, a spread of 0.35 eV. By axis, it is first reached at 2.97 eV along a, 2.77 eV along b and 3.12 eV along c.", "Up to 9 eV, the mean ε₂, smoothed by 0.1 eV, has peaks of 2.8 at 5.1 eV and 7.3 at 7.5 eV.", "The mean index rises by 0.0839 from 656 to 486 nm, for an Abbe number of 13.9, which doesn't count, since the crystal absorbs at or near those wavelengths.", "Sunlight (AM1.5G) offers 11.5 mA/cm² above the band gap of 2.15 eV, of which a film 500 nm thick on a mirror, with no reflection at its front, absorbs 3.4. With only the radiative loss of a perfect absorber with that gap, a film's efficiency would be 5.8%."]}, "run_times": {"this_property": ["HSE06 single point with band energies (12 atoms, 108 k-points, bands at 4 k-points): 22 s on 16 vCPUs (AMD EPYC).", "r²SCAN single point with independent-particle optics (12 atoms, 108 k-points, 94 bands, k·p interpolation between the k-points): 31 s on 4 vCPUs (AMD EPYC).", "r²SCAN single point with independent-particle optics (12 atoms, 108 k-points, 1 k-point for the optics, 26 empty bands): 9 s on 4 vCPUs (AMD EPYC).", "Together these used 8.5 vCPU-minutes."]}}